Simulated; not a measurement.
{"formula": "Zr4IrCu", "space_group": "I422", "property": "orbital make-up of the electronic states", "method": {"name": "r²SCAN, with Löwdin's projections of the states", "program": "our DFT code", "known_error": "In our tests on 61 crystals, our DFT code and VASP agreed within 0.05 eV on a centre and 1 point on a share nine times in ten, but another choice of orbitals often changes a share by 10 to 60% of itself, and typically moves a centre by 0.1 eV, or by 0.3 for an early metal's d and 0.7 for a metal's p."}, "notes": ["Our DFT code projects the states on free atoms' orbitals, made orthogonal by Löwdin's method, and our own script averages over energy, so counts and shares are approximate.", "A shell's centre is the mean energy of the middle 80% of its filled states, over all its element's atoms, and its marks are the means around their 10% and 90% points. Its count includes its share of the bonds, so a formally empty shell has one too.", "Energies are from the Fermi level, and states are counted down to −12 eV, or −17 for Zr 4d. A shell may have gaps between its marks, so its centre is a mean and needn't be a level. Weight in a distant band can pull a mark far out, and the centre too.", "Densities of states are of both spins, and are converged to about 5%, except beside narrow peaks and in dips. Those at the Fermi level are averaged over about 0.1 eV, so beside a steep edge they take in its tail.", "The rest of the states lies in shells that aren't named, such as most elements' outer s, or in no orbital, as between the atoms. Most metals' empty p shells aren't projected on, so their neighbours' counts and shares take in part of that weight.", "These states are calculated without spin–orbit coupling, which would split Ir 5d."], "structure": {"cell": {"a": 6.612, "c": 5.344}, "sites": [["Zr", "8j", 0.1629, 0.6629, 0.25], ["Ir", "2a", 0, 0, 0], ["Cu", "2b", 0, 0, 0.5]], "relaxed_in": "r²SCAN", "starting_structure": "a calculated one, made by putting other elements into a structure from the Materials Project or the Crystallography Open Database and relaxing it with the learned potential PET-OMat"}, "values": {"filled_shells": {"Zr 4d": {"electrons_per_atom": 3.1, "centre_eV": -1.58, "lower_mark_eV": -4.2, "upper_mark_eV": -0.2}, "Ir 5d": {"electrons_per_atom": 8.0, "centre_eV": -3.33, "lower_mark_eV": -4.4, "upper_mark_eV": -1.7}, "Cu 3d": {"electrons_per_atom": 9.6, "centre_eV": -3.71, "lower_mark_eV": -4.4, "upper_mark_eV": -2.6}}, "states_at_the_fermi_level_per_eV_per_atom": 1.04, "mean_states_per_eV_per_atom_in_ranges_from_the_fermi_level": {"−1.5 to 0 eV": 1.03, "−0.3 to 0 eV": 1.2, "0 to 0.3 eV": 0.9, "0 to 1.5 eV": 0.89}, "shares_at_the_fermi_level_percent": {"Zr 4d": 74, "Ir 5d": 5, "Cu 3d": 2, "the rest": 19}, "states_at_the_fermi_level_per_eV_per_atom_of_its_element": {"Zr 4d": 1.16, "Ir 5d": 0.32, "Cu 3d": 0.12}}, "ground_state": {"method": "r²SCAN", "program": "our DFT code", "energy_above_hull_meV_per_atom": 20, "magnetic_order": "none"}, "notes_on_the_results": {"notes": ["Within 1.5 eV of the Fermi level the density of states, per eV and atom and averaged over about 0.1 eV, is highest (1.70) at −0.40 eV. It stays above half of that from −0.93 to +0.18 eV. Within 1.5 eV of the Fermi level it is lowest (0.47) at the lower end of that range."]}, "run_times": {"this_property": ["Our DFT code, r²SCAN single point with density of states (6 atoms, 9×9×9 k-mesh, 16×16×16 k-mesh for the density of states): 26 s on 16 vCPUs (AMD EPYC)."]}}